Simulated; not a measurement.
{"formula": "CsRbMgPb", "space_group": "P2_1/m", "property": "band gap", "method": {"name": "HSE06, without phonons or spin–orbit coupling, but for the values that name the coupling", "program": "dft", "known_error": "In our tests on 27 semiconductors to which it gave under 1 eV, HSE06 missed the measured gap by 0.2 eV on average."}, "notes": ["HSE06's band edges were sought on its k-mesh, at points where the ground state's bands lie at or near their edges, and where its own levels pointed to a narrower gap. So a place that symmetry doesn't fix is usually taken from those bands, and is only rough.", "The change that spin–orbit coupling makes to the gap is from HSE06 made self-consistent with it.", "In our tests on 16 gaps under 4 eV, HSE06 with the coupling was 0.2 eV narrower than measured on average, and it can be 1 eV narrower in an ionic crystal.", "Coordinates of k are in the reciprocal axes of the conventional cell.", "The remaining notes are on the crystal's structure and ground state.", "The ground state's two gaps alone don't show whether spin–orbit coupling has inverted the bands."], "caution": "Some of these results are doubtful; see the notes after them.", "values": {"band_gap_eV": 0.3, "gap_type": "indirect", "valence_top_at": "near k = (0.32, 0.06, −0.57)", "conduction_bottom_at": "Γ", "least_direct_gap_eV": 0.42, "least_direct_gap_at": "Γ", "band_gap_with_spin_orbit_eV": 0.18, "least_direct_gap_with_spin_orbit_eV": 0.4}, "structure": {"cell": {"a": 7.33, "b": 6.837, "c": 7.726, "beta": 105.79}, "sites": [["Cs", "2e", 0.4561, 0.25, 0.808], ["Rb", "2e", 0.8034, 0.25, 0.4794], ["Mg", "2a", 0, 0, 0], ["Pb", "2e", 0.2335, 0.25, 0.2603]], "relaxed_in": "r²SCAN", "starting_structure": "a calculated one from the Open Quantum Materials Database"}, "ground_state": {"method": "r²SCAN", "program": "dft", "energy_above_hull_meV_per_atom": 1, "band_gap_eV": 0.31, "band_gap_with_spin_orbit_eV": 0.22, "magnetic_order": "none"}, "notes_on_the_results": {"notes": ["In so narrow a gap the coupling may have inverted the bands, which this calculation doesn't check."]}, "run_times": {"this_property": ["HSE06 single point with band energies, 3 runs (8 atoms): from 14 s (12 k-points, bands at 6 k-points) to 27 s (40 k-points, bands at 4 k-points) on 16 vCPUs (AMD EPYC), summing to 62 s.", "HSE06+SOC single point with band energies, 2 runs (8 atoms, 3×3×3 k-mesh): 1.9 min (bands at 2 k-points) and 1.9 min (bands at 7 k-points) on 16 vCPUs (AMD EPYC).", "Together these used 77 vCPU-minutes."]}}